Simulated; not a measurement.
{"formula": "Ac2Au4ZnSi3", "space_group": "P-4m2", "property": "plasma frequency and Fermi velocity", "method": {"name": "r²SCAN", "program": "The DFT code and BoltzTraP2 26.3.1", "known_error": "In our tests on 28 metals, its plasma frequencies missed the measured ones by 13% in the median and were mostly too high, most of all in the magnets Fe and FeSn, at 1.7 and 2.6 times the measured."}, "notes": ["BoltzTraP2 interpolated the bands from 654 irreducible k-points. The sums over the Fermi surface are at 300 K, without spin–orbit coupling. The plasma frequency is Drude's, unscreened. All electrons are taken to have one mean free path λ, which isn't calculated. Correlations that make electrons heavier are left out."], "values": {"plasma_frequency_eV": 4.55, "rms_fermi_velocity_1e5_m_per_s": 6.59, "resistivity_times_mean_free_path_1e-16_ohm_m2": 16.8, "lowest_plasma_frequency_eV": 3.72, "highest_plasma_frequency_eV": 4.91, "resistivity_times_mean_free_path_along_best_axis_1e-16_ohm_m2": 14.0, "resistivity_times_mean_free_path_along_worst_axis_1e-16_ohm_m2": 28.2}, "structure": {"cell": {"a": 4.466, "c": 10.424}, "sites": [["Ac", "2g", 0, 0.5, 0.2481], ["Au", "1a", 0, 0, 0], ["Au", "1b", 0.5, 0.5, 0], ["Au", "2g", 0, 0.5, 0.6274], ["Zn", "1c", 0.5, 0.5, 0.5], ["Si", "1d", 0, 0, 0.5], ["Si", "2g", 0, 0.5, 0.8694]], "relaxed_in": "r²SCAN", "starting_structure": "a calculated one from the Alexandria database"}, "ground_state": {"method": "r²SCAN", "program": "dft", "energy_above_hull_meV_per_atom": 0, "magnetic_order": "none"}, "notes_on_the_results": {"notes": ["The plasma frequency is 4.91 eV in the ab plane and 3.72 along c, with a root mean square of 4.55. On their own k-mesh, these sums have 0.38 states per eV and atom at the Fermi level.", "The resistivity times λ is 14.0 × 10⁻¹⁶ Ω m² in the ab plane and 28.2 along c, with a harmonic mean of 16.8."]}, "run_times": {"this_property": ["r²SCAN single point with band energies (10 atoms, 256 k-points, bands at 50 k-points): 86 s on 4 vCPUs (Intel Xeon).", "r²SCAN single point with band energies, 6 runs (10 atoms, 256 k-points): from 13 s (bands at 105 k-points) to 97 s (bands at 320 k-points) on 16 vCPUs, summing to 5.3 min.", "BoltzTraP2, band interpolation and Boltzmann transport, 4 runs (10 atoms, 5 bands): from 5 s (50 irreducible k-points) to 6 s (654 irreducible k-points) on 4 vCPUs (AMD EPYC), summing to 21 s.", "Together these used 92 vCPU-minutes."]}}